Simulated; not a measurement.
{"formula": "TcP3", "space_group": "Pnma", "property": "electric field gradients and quadrupole couplings", "method": {"name": "r²SCAN", "program": "dft", "known_error": "In our tests on 74 crystals, 83 quadrupole couplings of various elements lay typically 10% from the measured ones, and within 25% four times in five, though small ones can be far off."}, "notes": ["The gradients are for atoms at rest. Vzz is the tensor's principal value of largest size. A coupling is the size of eQVzz/h, for the isotope's tabulated quadrupole moment Q (Stone, IAEA, INDC(NDS)-0833, 2021). A site's number counts its element's sites in the structure's order."], "caution": "The crystal's structure or ground state is in some doubt; see the notes after the results.", "values": {"sites": {"Tc": {"Vzz_1e21_V_per_m2": 17.1, "asymmetry": 0.55, "Vzz_axis": "along b", "isotope": "99Tc", "quadrupole_coupling_size_MHz": 53.4, "highest_NQR_line_MHz": 8.67}, "P1": {"Vzz_1e21_V_per_m2": -6.11, "asymmetry": 0.05}, "P2": {"Vzz_1e21_V_per_m2": -8.23, "asymmetry": 0.01}, "P3": {"Vzz_1e21_V_per_m2": 4.29, "asymmetry": 0.69}}}, "structure": {"cell": {"a": 15.386, "b": 3.118, "c": 5.14}, "sites": [["Tc", "4c", 0.1504, 0.25, 0.1501], ["P", "4c", 0.0127, 0.25, 0.3531], ["P", "4c", 0.2934, 0.25, 0.9788], ["P", "4c", 0.3817, 0.25, 0.322]], "relaxed_in": "r²SCAN", "starting_structure": "a calculated one from the Materials Project"}, "ground_state": {"method": "r²SCAN", "program": "dft", "energy_above_hull_meV_per_atom": 0, "magnetic_order": "none"}, "notes_on_the_results": {"notes": ["By Löwdin's projections, Tc's d orbitals hold 6.39 electrons, and dxy + dx²−y² − (dxz + dyz)/2 − dz² is +0.32, with z along the axis of Vzz. These counts move charge from anions to cations, so they compare only between sites with like neighbours, and to about 0.03 electron. A positive imbalance makes Vzz more positive, but uneven p orbitals, which aren't counted, often outweigh it.", "The remaining notes are on the crystal's structure and ground state.", "Learned potentials relaxed some other structures of this formula and put them higher, and DFT didn't calculate them, so one may still be lower.", "At its size, the gap in r²SCAN is typically 20 to 40% too narrow, by our tests, and can be under half the real one."]}, "run_times": {"this_property": ["r²SCAN single point with electric field gradients (16 atoms, 144 k-points): 12 s on 4 vCPUs (AMD EPYC).", "r²SCAN single point (16 atoms, 144 k-points): 18 s on 4 vCPUs (AMD EPYC).", "Together these used 2.0 vCPU-minutes."]}}